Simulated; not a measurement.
{"formula": "NaSr3TaO6", "space_group": "R-3c", "property": "effective masses", "method": {"name": "r²SCAN without spin–orbit coupling or phonons, as the bare bands' conductivity masses, averaged over each edge's carriers at 300 K", "program": "The DFT code and BoltzTraP2 26.3.1", "known_error": "We have no test on bands as narrow as its holes', whose masses depend strongly on the functional, and whose real carriers often hop as small polarons, while in our tests the electrons' masses of 12 semiconductors were 8% off HSE06's."}, "notes": ["A carrier's mass is the harmonic mean over directions.", "The distance to the next band is the least at one k-point, among the states within 0.1 eV of the edge.", "Coordinates of k are in the reciprocal axes of the conventional cell.", "The remaining notes are on the crystal's structure and ground state.", "In a wide-gap oxide of Ti, V, Nb, Ta, Mo or W, the gap in r²SCAN is typically 0 to 15% below the measured edge of absorption, by our tests."], "structure": {"cell": {"a": 9.789, "c": 11.582}, "sites": [["Na", "6a", 0, 0, 0.25], ["Sr", "18e", 0.3509, 0, 0.25], ["Ta", "6b", 0, 0, 0], ["O", "36f", 0.0257, 0.1789, 0.4006]], "relaxed_in": "r²SCAN", "starting_structure": "a calculated one from the Materials Project"}, "values": {"electron_mass_mₑ": 1.2, "electron_masses_by_direction_mₑ": {"in the ab plane": 1.4, "along c": 0.9}, "electron_density_of_states_mass_mₑ": 2.6, "effective_density_of_conduction_states_at_300_K_per_cm3": 1e+20, "conduction_bottom_at": "zone-boundary point k = (0.5, 0.5, 0)", "distance_to_the_next_conduction_band_eV": 0.25, "hole_mass_mₑ": 4.1, "hole_masses_by_direction_mₑ": {"in the ab plane": 4.5, "along c": 3.5}, "hole_density_of_states_mass_mₑ": 8.5, "effective_density_of_valence_states_at_300_K_per_cm3": 6.2e+20, "valence_top_at": "zone-boundary point k = (0.5, 0.5, 0)", "distance_to_the_next_valence_band_eV": 0.0}, "ground_state": {"method": "r²SCAN", "program": "dft", "energy_above_hull_meV_per_atom": 0, "magnetic_order": "none"}, "run_times": {"this_property": ["r²SCAN single point with band energies, 5 runs (22 atoms, 32 k-points): from 9 s (bands at 28 k-points) to 32 s (bands at 320 k-points) on 16 vCPUs (AMD EPYC), summing to 1.8 min.", "BoltzTraP2, band interpolation and Boltzmann transport (22 atoms, 13 bands, 421 irreducible k-points): 7 s on 4 vCPUs (AMD EPYC).", "Together these used 29 vCPU-minutes."]}}